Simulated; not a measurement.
{"material": "amorphous La₀.₇Ta₀.₃O₁.₈ on 4H-SiC", "family": "amorphous insulators on GaN and silicon carbide", "design": {"channel": "4H-SiC", "host": "La", "guest": "Ta", "share": 0.3, "nitrogen": 0}, "what": "one periodic stack of amorphous La₀.₇Ta₀.₃O₁.₈ and 4H-SiC(0001), with two interfaces", "formula": "La21Ta9C120H24O66Si120", "method": "Quenched from the melt with the learned potential PET-MAD, and partly relaxed in r²SCAN with the channel's inner planes held. The barriers use this stack's line-up, HSE06 edges for the channel, and dielectric-dependent PBE0 edges for the vibrating glass. The channel is two mirrored halves, whose backs are capped with hydrogen and face each other across a gap.", "check_against_measurements": {"summary": "Barriers for holes were compared with 18 photoemission values from three groups, mostly of simple oxides on GaN. A change of insulator within one group's values was 0.63 eV off, against 1.03 eV for predicting no change, but among the metal oxides alone it was hardly better than predicting no change. Barriers for electrons failed the same check (1.6 eV off, no better than no change), and oxynitrides, the interface's own dipole and the other properties are unchecked.", "properties": {"barrier for holes": {"bar": "missed, with an error in a change of 0.63 eV, where 0.5 was allowed and predicting no change gives 1.03", "least_change_taken_as_resolved": "0.65 eV"}}, "failed": {"barrier for electrons": "an error in a change of 1.63 eV, against a bar of 0.50 and 1.60 for predicting no change"}}, "known_limit": "Against 12 measured cases on GaN and SiC, ten of this method's conduction edges were within about 0.8 eV, as often high as low. MgO's was about 3 eV too low, and that of an oxide of Al and Ti 1.5 eV too high. So a change in the barrier for electrons between insulators was no better than predicting none.", "caveats": ["By our own rule, a cell is partly crystallised if its cations' strongest Bragg peak is over half a perfect crystal's. Glassy ones have 0.15 to 0.4 of it, and some lie between.", "The hybrid's gaps of these glasses can miss those of real films by about 2 eV either way. Silica's is 9.9 eV against a measured 8.9 (Afanas'ev and Stesmans, 2000), and MgO's barriers on GaN are 2.3 eV for holes and 0.1 for electrons, against a measured 1.2 and 2.8 (Supardan and colleagues, 2019)."], "quench_ps": 13.8, "partly_crystallised": false, "strongest_bragg_peak_of_the_cations": 0.43, "barriers_ev": {"electrons": 0.648, "holes": 1.885}, "r2scan_gap_at_one_k_point_ev": 1.32, "largest_force_left_ev_angstrom": 0.113, "structure_from_learned_potential": {"lattice_angstrom": [[9.228, 5.328, 0.0], [-9.228, 5.328, 0.0], [0.0, 0.0, 44.684]], "sites_fractional": [["Si", 0.9979, 0.4995, 0.6128], ["Si", 0.1619, 0.8292, 0.6134], ["Si", 0.9982, 0.9952, 0.6131], ["Si", 0.169, 0.3383, 0.6149], ["Si", 0.3357, 0.67, 0.6161], ["Si", 0.3324, 0.167, 0.6138], ["Si", 0.5013, 0.4981, 0.6129], ["Si", 0.6686, 0.8396, 0.6138], ["Si", 0.5045, 0.0028, 0.6143], ["Si", 0.6712, 0.3348, 0.6126], ["Si", 0.8307, 0.6676, 0.613], ["Si", 0.8417, 0.1685, 0.6139], ["C", 0.1684, 0.6667, 0.6], ["C", 0.3329, 0.9997, 0.6011], ["C", 0.1663, 0.1676, 0.6008], ["C", 0.3357, 0.5028, 0.6006], ["C", 0.4999, 0.8351, 0.6001], ["C", 0.5006, 0.3308, 0.5994], ["C", 0.6651, 0.6684, 0.5997], ["C", 0.836, 0.0008, 0.599], ["C", 0.6719, 0.1683, 0.6001], ["C", 0.8324, 0.5021, 0.599], ["C", 0.9988, 0.8313, 0.5987], ["C", 0.0035, 0.3353, 0.5992], ["Si", 0.1675, 0.6667, 0.5574], ["Si", 0.3332, 0.9999, 0.5575], ["Si", 0.1665, 0.167, 0.5574], ["Si", 0.3335, 0.5009, 0.5576], ["Si", 0.4995, 0.8333, 0.5575], ["Si", 0.4998, 0.3326, 0.5568], ["Si", 0.6662, 0.6672, 0.5571], ["Si", 0.8337, 0.0001, 0.5569], ["Si", 0.6678, 0.1668, 0.5572], ["Si", 0.8331, 0.5004, 0.5567], ["Si", 0.9996, 0.8327, 0.5566], ["Si", 0.0008, 0.3335, 0.5571], ["C", 0.1667, 0.5, 0.543], ["C", 0.3333, 0.8333, 0.543], ["C", 0.1667, 1.0, 0.543], ["C", 0.3333, 0.3333, 0.543], ["C", 0.5, 0.6667, 0.543], ["C", 0.5, 0.1667, 0.543], ["C", 0.6667, 0.5, 0.543], ["C", 0.8333, 0.8333, 0.543], ["C", 0.6667, 1.0, 0.543], ["C", 0.8333, 0.3333, 0.543], ["C", 0.0, 0.6667, 0.543], ["C", 0.0, 0.1667, 0.543], ["Si", 0.1667, 0.5, 0.5006], ["Si", 0.3333, 0.8333, 0.5006], ["Si", 0.1667, 1.0, 0.5006], ["Si", 0.3333, 0.3333, 0.5006], ["Si", 0.5, 0.6667, 0.5006], ["Si", 0.5, 0.1667, 0.5006], ["Si", 0.6667, 0.5, 0.5006], ["Si", 0.8333, 0.8333, 0.5006], ["Si", 0.6667, 1.0, 0.5006], ["Si", 0.8333, 0.3333, 0.5006], ["Si", 0.0, 0.6667, 0.5006], ["Si", 0.0, 0.1667, 0.5006], ["C", 0.1667, 0.6667, 0.4865], ["C", 0.3333, 0.0, 0.4865], ["C", 0.1667, 0.1667, 0.4865], ["C", 0.3333, 0.5, 0.4865], ["C", 0.5, 0.8333, 0.4865], ["C", 0.5, 0.3333, 0.4865], ["C", 0.6667, 0.6667, 0.4865], ["C", 0.8333, 0.0, 0.4865], ["C", 0.6667, 0.1667, 0.4865], ["C", 0.8333, 0.5, 0.4865], ["C", 0.0, 0.8333, 0.4865], ["C", 0.0, 0.3333, 0.4865], ["Si", 0.1667, 0.6667, 0.4442], ["Si", 0.3333, 0.0, 0.4442], ["Si", 0.1667, 0.1667, 0.4442], ["Si", 0.3333, 0.5, 0.4442], ["Si", 0.5, 0.8333, 0.4442], ["Si", 0.5, 0.3333, 0.4442], ["Si", 0.6667, 0.6667, 0.4442], ["Si", 0.8333, 0.0, 0.4442], ["Si", 0.6667, 0.1667, 0.4442], ["Si", 0.8333, 0.5, 0.4442], ["Si", 0.0, 0.8333, 0.4442], ["Si", 0.0, 0.3333, 0.4442], ["C", 1.0, 0.5, 0.4303], ["C", 0.1667, 0.8333, 0.4303], ["C", 0.0, 0.0, 0.4303], ["C", 0.1667, 0.3333, 0.4303], ["C", 0.3333, 0.6667, 0.4303], ["C", 0.3333, 0.1667, 0.4303], ["C", 0.5, 0.5, 0.4303], ["C", 0.6667, 0.8333, 0.4303], ["C", 0.5, 1.0, 0.4303], ["C", 0.6667, 0.3333, 0.4303], ["C", 0.8333, 0.6667, 0.4303], ["C", 0.8333, 0.1667, 0.4303], ["Si", 1.0, 0.5, 0.3879], ["Si", 0.1667, 0.8333, 0.3879], ["Si", 0.0, 0.0, 0.3879], ["Si", 0.1667, 0.3333, 0.3879], ["Si", 0.3333, 0.6667, 0.3879], ["Si", 0.3333, 0.1667, 0.3879], ["Si", 0.5, 0.5, 0.3879], ["Si", 0.6667, 0.8333, 0.3879], ["Si", 0.5, 1.0, 0.3879], ["Si", 0.6667, 0.3333, 0.3879], ["Si", 0.8333, 0.6667, 0.3879], ["Si", 0.8333, 0.1667, 0.3879], ["C", 0.1667, 0.6667, 0.3738], ["C", 0.3333, 0.0, 0.3738], ["C", 0.1667, 0.1667, 0.3738], ["C", 0.3333, 0.5, 0.3738], ["C", 0.5, 0.8333, 0.3738], ["C", 0.5, 0.3333, 0.3738], ["C", 0.6667, 0.6667, 0.3738], ["C", 0.8333, 0.0, 0.3738], ["C", 0.6667, 0.1667, 0.3738], ["C", 0.8333, 0.5, 0.3738], ["C", 0.0, 0.8333, 0.3738], ["C", 0.0, 0.3333, 0.3738], ["H", 0.1667, 0.6667, 0.3498], ["H", 0.3333, 0.0, 0.3498], ["H", 0.1667, 0.1667, 0.3498], ["H", 0.3333, 0.5, 0.3498], ["H", 0.5, 0.8333, 0.3498], ["H", 0.5, 0.3333, 0.3498], ["H", 0.6667, 0.6667, 0.3498], ["H", 0.8333, 0.0, 0.3498], ["H", 0.6667, 0.1667, 0.3498], ["H", 0.8333, 0.5, 0.3498], ["H", 0.0, 0.8333, 0.3498], ["H", 0.0, 0.3333, 0.3498], ["Si", 0.0009, 0.4997, 0.0015], ["Si", 0.1591, 0.829, 0.9996], ["Si", 0.9985, 0.0007, 0.9999], ["Si", 0.1669, 0.3346, 0.0008], ["Si", 0.3337, 0.6651, 0.0004], ["Si", 0.3322, 0.1658, 0.9969], ["Si", 0.4961, 0.4993, 0.9998], ["Si", 0.6641, 0.8329, 0.9985], ["Si", 0.5015, 0.0017, 0.9994], ["Si", 0.6708, 0.3396, 0.9989], ["Si", 0.8327, 0.668, 0.002], ["Si", 0.8344, 0.1722, 0.9984], ["C", 0.1673, 0.6672, 0.0141], ["C", 0.331, 0.9987, 0.0126], ["C", 0.1675, 0.1659, 0.0137], ["C", 0.3334, 0.5003, 0.0152], ["C", 0.5003, 0.8344, 0.0139], ["C", 0.4996, 0.3329, 0.0125], ["C", 0.6636, 0.6668, 0.0138], ["C", 0.8307, 0.0016, 0.0127], ["C", 0.6674, 0.1706, 0.0133], ["C", 0.8342, 0.5021, 0.0149], ["C", 0.9982, 0.835, 0.015], ["C", 0.999, 0.3327, 0.0149], ["Si", 0.1672, 0.667, 0.0563], ["Si", 0.3328, 0.0001, 0.0554], ["Si", 0.1672, 0.1663, 0.0558], ["Si", 0.3335, 0.5001, 0.0567], ["Si", 0.5003, 0.8337, 0.0561], ["Si", 0.4995, 0.3327, 0.0555], ["Si", 0.6664, 0.6669, 0.0563], ["Si", 0.8326, 0.0005, 0.0556], ["Si", 0.667, 0.1675, 0.0558], ["Si", 0.8332, 0.5003, 0.0567], ["Si", 0.9996, 0.8335, 0.0567], ["Si", 0.9995, 0.3326, 0.0565], ["C", 0.1667, 0.5, 0.0703], ["C", 0.3333, 0.8333, 0.0703], ["C", 0.1667, 1.0, 0.0703], ["C", 0.3333, 0.3333, 0.0703], ["C", 0.5, 0.6667, 0.0703], ["C", 0.5, 0.1667, 0.0703], ["C", 0.6667, 0.5, 0.0703], ["C", 0.8333, 0.8333, 0.0703], ["C", 0.6667, 1.0, 0.0703], ["C", 0.8333, 0.3333, 0.0703], ["C", 0.0, 0.6667, 0.0703], ["C", 0.0, 0.1667, 0.0703], ["Si", 0.1667, 0.5, 0.1127], ["Si", 0.3333, 0.8333, 0.1127], ["Si", 0.1667, 1.0, 0.1127], ["Si", 0.3333, 0.3333, 0.1127], ["Si", 0.5, 0.6667, 0.1127], ["Si", 0.5, 0.1667, 0.1127], ["Si", 0.6667, 0.5, 0.1127], ["Si", 0.8333, 0.8333, 0.1127], ["Si", 0.6667, 1.0, 0.1127], ["Si", 0.8333, 0.3333, 0.1127], ["Si", 0.0, 0.6667, 0.1127], ["Si", 0.0, 0.1667, 0.1127], ["C", 0.1667, 0.6667, 0.1268], ["C", 0.3333, 0.0, 0.1268], ["C", 0.1667, 0.1667, 0.1268], ["C", 0.3333, 0.5, 0.1268], ["C", 0.5, 0.8333, 0.1268], ["C", 0.5, 0.3333, 0.1268], ["C", 0.6667, 0.6667, 0.1268], ["C", 0.8333, 0.0, 0.1268], ["C", 0.6667, 0.1667, 0.1268], ["C", 0.8333, 0.5, 0.1268], ["C", 0.0, 0.8333, 0.1268], ["C", 0.0, 0.3333, 0.1268], ["Si", 0.1667, 0.6667, 0.1691], ["Si", 0.3333, 0.0, 0.1691], ["Si", 0.1667, 0.1667, 0.1691], ["Si", 0.3333, 0.5, 0.1691], ["Si", 0.5, 0.8333, 0.1691], ["Si", 0.5, 0.3333, 0.1691], ["Si", 0.6667, 0.6667, 0.1691], ["Si", 0.8333, 0.0, 0.1691], ["Si", 0.6667, 0.1667, 0.1691], ["Si", 0.8333, 0.5, 0.1691], ["Si", 0.0, 0.8333, 0.1691], ["Si", 0.0, 0.3333, 0.1691], ["C", 1.0, 0.5, 0.183], ["C", 0.1667, 0.8333, 0.183], ["C", 0.0, 0.0, 0.183], ["C", 0.1667, 0.3333, 0.183], ["C", 0.3333, 0.6667, 0.183], ["C", 0.3333, 0.1667, 0.183], ["C", 0.5, 0.5, 0.183], ["C", 0.6667, 0.8333, 0.183], ["C", 0.5, 1.0, 0.183], ["C", 0.6667, 0.3333, 0.183], ["C", 0.8333, 0.6667, 0.183], ["C", 0.8333, 0.1667, 0.183], ["Si", 1.0, 0.5, 0.2254], ["Si", 0.1667, 0.8333, 0.2254], ["Si", 0.0, 0.0, 0.2254], ["Si", 0.1667, 0.3333, 0.2254], ["Si", 0.3333, 0.6667, 0.2254], ["Si", 0.3333, 0.1667, 0.2254], ["Si", 0.5, 0.5, 0.2254], ["Si", 0.6667, 0.8333, 0.2254], ["Si", 0.5, 1.0, 0.2254], ["Si", 0.6667, 0.3333, 0.2254], ["Si", 0.8333, 0.6667, 0.2254], ["Si", 0.8333, 0.1667, 0.2254], ["C", 0.1667, 0.6667, 0.2395], ["C", 0.3333, 0.0, 0.2395], ["C", 0.1667, 0.1667, 0.2395], ["C", 0.3333, 0.5, 0.2395], ["C", 0.5, 0.8333, 0.2395], ["C", 0.5, 0.3333, 0.2395], ["C", 0.6667, 0.6667, 0.2395], ["C", 0.8333, 0.0, 0.2395], ["C", 0.6667, 0.1667, 0.2395], ["C", 0.8333, 0.5, 0.2395], ["C", 0.0, 0.8333, 0.2395], ["C", 0.0, 0.3333, 0.2395], ["H", 0.1667, 0.6667, 0.2635], ["H", 0.3333, 0.0, 0.2635], ["H", 0.1667, 0.1667, 0.2635], ["H", 0.3333, 0.5, 0.2635], ["H", 0.5, 0.8333, 0.2635], ["H", 0.5, 0.3333, 0.2635], ["H", 0.6667, 0.6667, 0.2635], ["H", 0.8333, 0.0, 0.2635], ["H", 0.6667, 0.1667, 0.2635], ["H", 0.8333, 0.5, 0.2635], ["H", 0.0, 0.8333, 0.2635], ["H", 0.0, 0.3333, 0.2635], ["La", 0.1116, 0.1907, 0.927], ["La", 0.8087, 0.9094, 0.7587], ["O", 0.5883, 0.7038, 0.7412], ["O", 0.5784, 0.5313, 0.8118], ["O", 0.557, 0.396, 0.8701], ["O", 0.7321, 0.1349, 0.7478], ["O", 0.006, 0.2864, 0.7101], ["La", 0.224, 0.7341, 0.8186], ["O", 0.6557, 0.8209, 0.9616], ["O", 0.8425, 0.7317, 0.7778], ["O", 0.6892, 0.2442, 0.9112], ["O", 0.5087, 0.0034, 0.9631], ["O", 0.4792, 0.9728, 0.8217], ["O", 0.3002, 0.3341, 0.7892], ["O", 0.3374, 0.1795, 0.6527], ["O", 0.5134, 0.0132, 0.6509], ["O", 0.476, 0.1976, 0.7668], ["O", 0.7463, 0.432, 0.7498], ["Ta", 0.4089, 0.7226, 0.7421], ["La", 0.377, 0.4084, 0.8422], ["O", 0.8466, 0.2807, 0.8567], ["La", 0.2326, 0.0783, 0.7854], ["La", 0.1738, 0.578, 0.8926], ["O", 0.9916, 0.4913, 0.9656], ["O", 0.0452, 0.5003, 0.7835], ["La", 0.1246, 0.5151, 0.6849], ["O", 0.3432, 0.6588, 0.9643], ["La", 0.3149, 0.9363, 0.9304], ["O", 0.1668, 0.1903, 0.8728], ["O", 0.2222, 0.8409, 0.8677], ["O", 0.3308, 0.486, 0.9094], ["O", 0.0268, 0.9327, 0.8428], ["La", 0.8908, 0.794, 0.9305], ["Ta", 0.949, 0.397, 0.824], ["O", 0.8789, 0.001, 0.9061], ["O", 0.0476, 0.0827, 0.7565], ["O", 0.9477, 0.5793, 0.8306], ["La", 0.7091, 0.1116, 0.6884], ["La", 0.9909, 0.6561, 0.7533], ["O", 0.3907, 0.1188, 0.8942], ["O", 0.5177, 0.4301, 0.7056], ["La", 0.9243, 0.0935, 0.8539], ["O", 0.5088, 0.4814, 0.6497], ["La", 0.5221, 0.4731, 0.7621], ["O", 0.4378, 0.7825, 0.9133], ["O", 0.7397, 0.8893, 0.8157], ["O", 0.313, 0.5198, 0.735], ["Ta", 0.5668, 0.8691, 0.8332], ["La", 0.0953, 0.1572, 0.6854], ["La", 0.3313, 0.9163, 0.6875], ["O", 0.1611, 0.8378, 0.7834], ["Ta", 0.8671, 0.3824, 0.9326], ["O", 0.6372, 0.6516, 0.9145], ["La", 0.5941, 0.684, 0.6843], ["O", 0.3343, 0.1368, 0.8355], ["O", 0.1411, 0.9619, 0.7], ["O", 0.1338, 0.8162, 0.9636], ["O", 0.4218, 0.7575, 0.7827], ["O", 0.997, 0.9774, 0.6499], ["Ta", 0.9753, 0.8035, 0.6795], ["O", 0.8345, 0.1861, 0.9616], ["Ta", 0.5128, 0.3129, 0.6744], ["O", 0.1132, 0.954, 0.9077], ["O", 0.0043, 0.3498, 0.9124], ["O", 0.3366, 0.1652, 0.9599], ["La", 0.8043, 0.6836, 0.8281], ["O", 0.858, 0.1671, 0.6502], ["O", 0.9842, 0.4921, 0.6485], ["O", 0.9212, 0.5561, 0.9129], ["O", 0.4931, 0.5052, 0.9632], ["O", 0.1693, 0.3382, 0.9654], ["O", 0.982, 0.6557, 0.7004], ["O", 0.8283, 0.6784, 0.65], ["O", 0.1733, 0.3459, 0.6518], ["O", 0.5202, 0.174, 0.6995], ["La", 0.5283, 0.3527, 0.9219], ["Ta", 0.2001, 0.0155, 0.8674], ["O", 0.6714, 0.3393, 0.6505], ["O", 0.5227, 0.8707, 0.7113], ["O", 0.1435, 0.8211, 0.6504], ["Ta", 0.471, 0.6404, 0.933], ["La", 0.586, 0.2008, 0.856], ["La", 0.6816, 0.0083, 0.9237], ["O", 0.992, 0.9931, 0.9636], ["O", 0.4256, 0.6893, 0.8462], ["O", 0.8466, 0.8372, 0.704], ["O", 0.6929, 0.363, 0.9624], ["La", 0.0989, 0.3255, 0.7621], ["O", 0.6729, 0.8547, 0.6501], ["O", 0.7346, 0.2961, 0.8058], ["O", 0.1356, 0.4866, 0.8451], ["Ta", 0.6704, 0.2514, 0.7663], ["O", 0.2425, 0.7268, 0.7264], ["O", 0.9765, 0.2394, 0.809], ["O", 0.6541, 0.9824, 0.8666], ["O", 0.3359, 0.6734, 0.6533]]}, "structure_after_r2scan": {"lattice_angstrom": [[9.228, 5.328, 0.0], [-9.228, 5.328, 0.0], [0.0, 0.0, 44.684]], "sites_fractional": [["Si", 0.9978, 0.4993, 0.6123], ["Si", 0.1606, 0.8282, 0.6131], ["Si", 0.9978, 0.9953, 0.6131], ["Si", 0.1675, 0.3363, 0.6144], ["Si", 0.3334, 0.6679, 0.6157], ["Si", 0.3325, 0.1659, 0.6135], ["Si", 0.4999, 0.4958, 0.6129], ["Si", 0.6671, 0.8386, 0.6138], ["Si", 0.503, 0.0007, 0.6136], ["Si", 0.671, 0.3343, 0.6118], ["Si", 0.8301, 0.6671, 0.6128], ["Si", 0.8397, 0.1683, 0.6131], ["C", 0.1674, 0.6663, 0.5995], ["C", 0.3318, 0.9985, 0.6007], ["C", 0.1661, 0.1665, 0.6006], ["C", 0.3348, 0.5011, 0.6004], ["C", 0.4988, 0.8333, 0.5997], ["C", 0.5001, 0.3297, 0.5989], ["C", 0.664, 0.6674, 0.5998], ["C", 0.835, 1.0, 0.5989], ["C", 0.6701, 0.1672, 0.5994], ["C", 0.8323, 0.502, 0.5986], ["C", 0.9978, 0.8311, 0.5985], ["C", 0.0025, 0.3348, 0.5987], ["Si", 0.1673, 0.6666, 0.5573], ["Si", 0.3329, 0.9996, 0.5575], ["Si", 0.1665, 0.1667, 0.5575], ["Si", 0.3334, 0.5007, 0.5576], ["Si", 0.4994, 0.8328, 0.5574], ["Si", 0.4997, 0.3323, 0.5567], ["Si", 0.6659, 0.667, 0.5573], ["Si", 0.8336, 0.9998, 0.557], ["Si", 0.6675, 0.1666, 0.5571], ["Si", 0.8331, 0.5005, 0.5567], ["Si", 0.9993, 0.8326, 0.5567], ["Si", 0.0007, 0.3335, 0.557], ["C", 0.1667, 0.5, 0.543], ["C", 0.3333, 0.8333, 0.543], ["C", 0.1667, 1.0, 0.543], ["C", 0.3333, 0.3333, 0.543], ["C", 0.5, 0.6667, 0.543], ["C", 0.5, 0.1667, 0.543], ["C", 0.6667, 0.5, 0.543], ["C", 0.8333, 0.8333, 0.543], ["C", 0.6667, 1.0, 0.543], ["C", 0.8333, 0.3333, 0.543], ["C", 0.0, 0.6667, 0.543], ["C", 0.0, 0.1667, 0.543], ["Si", 0.1667, 0.5, 0.5006], ["Si", 0.3333, 0.8333, 0.5006], ["Si", 0.1667, 1.0, 0.5006], ["Si", 0.3333, 0.3333, 0.5006], ["Si", 0.5, 0.6667, 0.5006], ["Si", 0.5, 0.1667, 0.5006], ["Si", 0.6667, 0.5, 0.5006], ["Si", 0.8333, 0.8333, 0.5006], ["Si", 0.6667, 1.0, 0.5006], ["Si", 0.8333, 0.3333, 0.5006], ["Si", 0.0, 0.6667, 0.5006], ["Si", 0.0, 0.1667, 0.5006], ["C", 0.1667, 0.6667, 0.4865], ["C", 0.3333, 0.0, 0.4865], ["C", 0.1667, 0.1667, 0.4865], ["C", 0.3333, 0.5, 0.4865], ["C", 0.5, 0.8333, 0.4865], ["C", 0.5, 0.3333, 0.4865], ["C", 0.6667, 0.6667, 0.4865], ["C", 0.8333, 0.0, 0.4865], ["C", 0.6667, 0.1667, 0.4865], ["C", 0.8333, 0.5, 0.4865], ["C", 0.0, 0.8333, 0.4865], ["C", 0.0, 0.3333, 0.4865], ["Si", 0.1667, 0.6667, 0.4442], ["Si", 0.3333, 0.0, 0.4442], ["Si", 0.1667, 0.1667, 0.4442], ["Si", 0.3333, 0.5, 0.4442], ["Si", 0.5, 0.8333, 0.4442], ["Si", 0.5, 0.3333, 0.4442], ["Si", 0.6667, 0.6667, 0.4442], ["Si", 0.8333, 0.0, 0.4442], ["Si", 0.6667, 0.1667, 0.4442], ["Si", 0.8333, 0.5, 0.4442], ["Si", 0.0, 0.8333, 0.4442], ["Si", 0.0, 0.3333, 0.4442], ["C", 1.0, 0.5, 0.4303], ["C", 0.1667, 0.8333, 0.4303], ["C", 0.0, 0.0, 0.4303], ["C", 0.1667, 0.3333, 0.4303], ["C", 0.3333, 0.6667, 0.4303], ["C", 0.3333, 0.1667, 0.4303], ["C", 0.5, 0.5, 0.4303], ["C", 0.6667, 0.8333, 0.4303], ["C", 0.5, 1.0, 0.4303], ["C", 0.6667, 0.3333, 0.4303], ["C", 0.8333, 0.6667, 0.4303], ["C", 0.8333, 0.1667, 0.4303], ["Si", 1.0, 0.5, 0.3879], ["Si", 0.1667, 0.8333, 0.3879], ["Si", 0.0, 0.0, 0.3879], ["Si", 0.1667, 0.3333, 0.3879], ["Si", 0.3333, 0.6667, 0.3879], ["Si", 0.3333, 0.1667, 0.3879], ["Si", 0.5, 0.5, 0.3879], ["Si", 0.6667, 0.8333, 0.3879], ["Si", 0.5, 1.0, 0.3879], ["Si", 0.6667, 0.3333, 0.3879], ["Si", 0.8333, 0.6667, 0.3879], ["Si", 0.8333, 0.1667, 0.3879], ["C", 0.1667, 0.6667, 0.3738], ["C", 0.3333, 0.0, 0.3738], ["C", 0.1667, 0.1667, 0.3738], ["C", 0.3333, 0.5, 0.3738], ["C", 0.5, 0.8333, 0.3738], ["C", 0.5, 0.3333, 0.3738], ["C", 0.6667, 0.6667, 0.3738], ["C", 0.8333, 0.0, 0.3738], ["C", 0.6667, 0.1667, 0.3738], ["C", 0.8333, 0.5, 0.3738], ["C", 0.0, 0.8333, 0.3738], ["C", 0.0, 0.3333, 0.3738], ["H", 0.1667, 0.6667, 0.3498], ["H", 0.3333, 0.0, 0.3498], ["H", 0.1667, 0.1667, 0.3498], ["H", 0.3333, 0.5, 0.3498], ["H", 0.5, 0.8333, 0.3498], ["H", 0.5, 0.3333, 0.3498], ["H", 0.6667, 0.6667, 0.3498], ["H", 0.8333, 0.0, 0.3498], ["H", 0.6667, 0.1667, 0.3498], ["H", 0.8333, 0.5, 0.3498], ["H", 0.0, 0.8333, 0.3498], ["H", 0.0, 0.3333, 0.3498], ["Si", 0.0031, 0.5004, 0.001], ["Si", 0.1605, 0.8277, 0.999], ["Si", 0.999, 0.0035, 0.9994], ["Si", 0.1671, 0.3347, 0.0003], ["Si", 0.3351, 0.6644, 0.0002], ["Si", 0.3316, 0.1655, 0.9967], ["Si", 0.4958, 0.496, 0.9997], ["Si", 0.6652, 0.8344, 0.9987], ["Si", 0.5025, 0.0003, 0.9994], ["Si", 0.6667, 0.3344, 0.999], ["Si", 0.8324, 0.6654, 0.0092], ["Si", 0.8347, 0.1735, 0.9981], ["C", 0.1682, 0.6669, 0.0138], ["C", 0.331, 0.9979, 0.0121], ["C", 0.1673, 0.166, 0.0135], ["C", 0.3342, 0.4994, 0.015], ["C", 0.5009, 0.8333, 0.014], ["C", 0.4987, 0.3315, 0.0127], ["C", 0.6645, 0.6661, 0.0136], ["C", 0.8314, 0.0024, 0.0125], ["C", 0.6673, 0.169, 0.0135], ["C", 0.8338, 0.4993, 0.0149], ["C", 0.9985, 0.8349, 0.0144], ["C", 0.9998, 0.3336, 0.0145], ["Si", 0.1679, 0.6668, 0.0561], ["Si", 0.3331, 0.9996, 0.0552], ["Si", 0.1671, 0.1667, 0.0557], ["Si", 0.3331, 0.4992, 0.0564], ["Si", 0.5004, 0.8338, 0.056], ["Si", 0.4985, 0.3317, 0.0555], ["Si", 0.6654, 0.6666, 0.0571], ["Si", 0.8326, 0.0014, 0.0555], ["Si", 0.6666, 0.1669, 0.0557], ["Si", 0.8332, 0.4988, 0.0574], ["Si", 0.0006, 0.8344, 0.0573], ["Si", 1.0, 0.3329, 0.0562], ["C", 0.1667, 0.5, 0.0703], ["C", 0.3333, 0.8333, 0.0703], ["C", 0.1667, 1.0, 0.0703], ["C", 0.3333, 0.3333, 0.0703], ["C", 0.5, 0.6667, 0.0703], ["C", 0.5, 0.1667, 0.0703], ["C", 0.6667, 0.5, 0.0703], ["C", 0.8333, 0.8333, 0.0703], ["C", 0.6667, 1.0, 0.0703], ["C", 0.8333, 0.3333, 0.0703], ["C", 0.0, 0.6667, 0.0703], ["C", 0.0, 0.1667, 0.0703], ["Si", 0.1667, 0.5, 0.1127], ["Si", 0.3333, 0.8333, 0.1127], ["Si", 0.1667, 1.0, 0.1127], ["Si", 0.3333, 0.3333, 0.1127], ["Si", 0.5, 0.6667, 0.1127], ["Si", 0.5, 0.1667, 0.1127], ["Si", 0.6667, 0.5, 0.1127], ["Si", 0.8333, 0.8333, 0.1127], ["Si", 0.6667, 1.0, 0.1127], ["Si", 0.8333, 0.3333, 0.1127], ["Si", 0.0, 0.6667, 0.1127], ["Si", 0.0, 0.1667, 0.1127], ["C", 0.1667, 0.6667, 0.1268], ["C", 0.3333, 0.0, 0.1268], ["C", 0.1667, 0.1667, 0.1268], ["C", 0.3333, 0.5, 0.1268], ["C", 0.5, 0.8333, 0.1268], ["C", 0.5, 0.3333, 0.1268], ["C", 0.6667, 0.6667, 0.1268], ["C", 0.8333, 0.0, 0.1268], ["C", 0.6667, 0.1667, 0.1268], ["C", 0.8333, 0.5, 0.1268], ["C", 0.0, 0.8333, 0.1268], ["C", 0.0, 0.3333, 0.1268], ["Si", 0.1667, 0.6667, 0.1691], ["Si", 0.3333, 0.0, 0.1691], ["Si", 0.1667, 0.1667, 0.1691], ["Si", 0.3333, 0.5, 0.1691], ["Si", 0.5, 0.8333, 0.1691], ["Si", 0.5, 0.3333, 0.1691], ["Si", 0.6667, 0.6667, 0.1691], ["Si", 0.8333, 0.0, 0.1691], ["Si", 0.6667, 0.1667, 0.1691], ["Si", 0.8333, 0.5, 0.1691], ["Si", 0.0, 0.8333, 0.1691], ["Si", 0.0, 0.3333, 0.1691], ["C", 1.0, 0.5, 0.183], ["C", 0.1667, 0.8333, 0.183], ["C", 0.0, 0.0, 0.183], ["C", 0.1667, 0.3333, 0.183], ["C", 0.3333, 0.6667, 0.183], ["C", 0.3333, 0.1667, 0.183], ["C", 0.5, 0.5, 0.183], ["C", 0.6667, 0.8333, 0.183], ["C", 0.5, 1.0, 0.183], ["C", 0.6667, 0.3333, 0.183], ["C", 0.8333, 0.6667, 0.183], ["C", 0.8333, 0.1667, 0.183], ["Si", 1.0, 0.5, 0.2254], ["Si", 0.1667, 0.8333, 0.2254], ["Si", 0.0, 0.0, 0.2254], ["Si", 0.1667, 0.3333, 0.2254], ["Si", 0.3333, 0.6667, 0.2254], ["Si", 0.3333, 0.1667, 0.2254], ["Si", 0.5, 0.5, 0.2254], ["Si", 0.6667, 0.8333, 0.2254], ["Si", 0.5, 1.0, 0.2254], ["Si", 0.6667, 0.3333, 0.2254], ["Si", 0.8333, 0.6667, 0.2254], ["Si", 0.8333, 0.1667, 0.2254], ["C", 0.1667, 0.6667, 0.2395], ["C", 0.3333, 0.0, 0.2395], ["C", 0.1667, 0.1667, 0.2395], ["C", 0.3333, 0.5, 0.2395], ["C", 0.5, 0.8333, 0.2395], ["C", 0.5, 0.3333, 0.2395], ["C", 0.6667, 0.6667, 0.2395], ["C", 0.8333, 0.0, 0.2395], ["C", 0.6667, 0.1667, 0.2395], ["C", 0.8333, 0.5, 0.2395], ["C", 0.0, 0.8333, 0.2395], ["C", 0.0, 0.3333, 0.2395], ["H", 0.1667, 0.6667, 0.2635], ["H", 0.3333, 0.0, 0.2635], ["H", 0.1667, 0.1667, 0.2635], ["H", 0.3333, 0.5, 0.2635], ["H", 0.5, 0.8333, 0.2635], ["H", 0.5, 0.3333, 0.2635], ["H", 0.6667, 0.6667, 0.2635], ["H", 0.8333, 0.0, 0.2635], ["H", 0.6667, 0.1667, 0.2635], ["H", 0.8333, 0.5, 0.2635], ["H", 0.0, 0.8333, 0.2635], ["H", 0.0, 0.3333, 0.2635], ["La", 0.121, 0.1954, 0.9263], ["La", 0.8017, 0.8953, 0.7581], ["O", 0.5829, 0.6892, 0.7399], ["O", 0.5712, 0.5245, 0.8105], ["O", 0.571, 0.3938, 0.8659], ["O", 0.7251, 0.0994, 0.7474], ["O", 0.0009, 0.2705, 0.7093], ["La", 0.222, 0.7226, 0.816], ["O", 0.6589, 0.8188, 0.9617], ["O", 0.8181, 0.6968, 0.775], ["O", 0.6913, 0.2338, 0.9109], ["O", 0.5126, 0.0008, 0.9632], ["O", 0.4816, 0.9573, 0.8197], ["O", 0.3054, 0.3209, 0.7856], ["O", 0.3406, 0.1762, 0.6522], ["O", 0.5107, 0.008, 0.65], ["O", 0.4744, 0.176, 0.7648], ["O", 0.7468, 0.4014, 0.7471], ["Ta", 0.3983, 0.7004, 0.7401], ["La", 0.3723, 0.3894, 0.8389], ["O", 0.8466, 0.2682, 0.8553], ["La", 0.2328, 0.0656, 0.7828], ["La", 0.2101, 0.591, 0.8891], ["O", 0.9917, 0.4976, 0.9651], ["O", 0.045, 0.4832, 0.7813], ["La", 0.1183, 0.502, 0.6843], ["O", 0.3477, 0.6582, 0.9642], ["La", 0.3209, 0.9546, 0.9318], ["O", 0.1676, 0.1828, 0.8708], ["O", 0.2234, 0.8322, 0.8663], ["O", 0.3458, 0.4839, 0.9096], ["O", 0.0213, 0.9167, 0.8432], ["La", 0.8958, 0.7993, 0.9296], ["Ta", 0.9491, 0.3831, 0.8225], ["O", 0.8868, 0.009, 0.9058], ["O", 0.0439, 0.0674, 0.7555], ["O", 0.9431, 0.5643, 0.8263], ["La", 0.7072, 0.0836, 0.6869], ["La", 0.9798, 0.6336, 0.7527], ["O", 0.3915, 0.1169, 0.8919], ["O", 0.5278, 0.4241, 0.7051], ["La", 0.9223, 0.08, 0.853], ["O", 0.5064, 0.4752, 0.6494], ["La", 0.539, 0.466, 0.7607], ["O", 0.4442, 0.7807, 0.9133], ["O", 0.7351, 0.8744, 0.8156], ["O", 0.3063, 0.5021, 0.7295], ["Ta", 0.564, 0.8535, 0.834], ["La", 0.1054, 0.1557, 0.6856], ["La", 0.3286, 0.9037, 0.6864], ["O", 0.1488, 0.8225, 0.7817], ["Ta", 0.865, 0.3815, 0.933], ["O", 0.6458, 0.6593, 0.914], ["La", 0.5916, 0.6733, 0.6835], ["O", 0.3307, 0.1226, 0.8332], ["O", 0.1434, 0.9571, 0.6996], ["O", 0.1303, 0.8146, 0.9631], ["O", 0.4048, 0.7299, 0.781], ["O", 0.9984, 0.9793, 0.6499], ["Ta", 0.9736, 0.8014, 0.6796], ["O", 0.8375, 0.1916, 0.9612], ["Ta", 0.5177, 0.3034, 0.6741], ["O", 0.1145, 0.9507, 0.9068], ["O", 0.0144, 0.3795, 0.9109], ["O", 0.3332, 0.1641, 0.9597], ["La", 0.7991, 0.6656, 0.827], ["O", 0.8543, 0.1693, 0.6493], ["O", 0.9857, 0.4947, 0.6479], ["O", 0.8494, 0.5367, 0.9173], ["O", 0.5017, 0.5059, 0.9631], ["O", 0.1694, 0.339, 0.9648], ["O", 0.9737, 0.6503, 0.7], ["O", 0.8272, 0.6785, 0.6497], ["O", 0.17, 0.3404, 0.6512], ["O", 0.523, 0.1614, 0.6982], ["La", 0.5621, 0.38, 0.9179], ["Ta", 0.2006, 0.0065, 0.866], ["O", 0.674, 0.3386, 0.6495], ["O", 0.5117, 0.847, 0.709], ["O", 0.1406, 0.8197, 0.6499], ["Ta", 0.4781, 0.6413, 0.9341], ["La", 0.5858, 0.1853, 0.8545], ["La", 0.6844, 0.0079, 0.9238], ["O", 0.9947, 0.996, 0.9632], ["O", 0.4184, 0.6751, 0.8477], ["O", 0.8442, 0.839, 0.703], ["O", 0.6873, 0.3545, 0.963], ["La", 0.1007, 0.3119, 0.7607], ["O", 0.6695, 0.8533, 0.6502], ["O", 0.7342, 0.276, 0.8039], ["O", 0.1366, 0.4816, 0.8428], ["Ta", 0.6664, 0.2224, 0.7647], ["O", 0.234, 0.7106, 0.7247], ["O", 0.9842, 0.2287, 0.8087], ["O", 0.652, 0.972, 0.8667], ["O", 0.3288, 0.6685, 0.6527]]}, "definitions": "The barrier for holes is the channel's valence edge less the insulator's, and that for electrons is the insulator's conduction edge less the channel's. By our own rule, the glass's valence edge passes over one filled level for every 20 anions, which in oxides usually puts it 0.2 to 0.7 eV under the highest, and with nitrogen can put it further. Its conduction edge passes over up to as many empty levels that are spread over fewer than ten atoms.", "run_times": ["r²SCAN and HSE06 on the channel's crystal (8 atoms): 8 s on 16 vCPUs (Intel Xeon).", "melt, quench and vibrations of the glass with PET-MAD, 6 runs (95 atoms): 2,157 to 3,503 s each on 4 vCPUs (AMD EPYC).", "r²SCAN relaxation of the glass in the DFT code, 6 runs (95 atoms): 153 to 1,189 s each on 16 vCPUs (AMD EPYC, Intel Xeon).", "levels of the glass in the DFT code, once with HSE06 and twice with dielectric-dependent PBE0, 6 runs (95 atoms): 379 to 467 s each on 16 vCPUs (AMD EPYC, Intel Xeon).", "melt and quench of the insulator on the channel with PET-MAD, 10 runs (264 atoms): 1,198 to 1,435 s each on 16 vCPUs (AMD EPYC).", "r²SCAN relaxation of the stack in the DFT code, 10 runs (360 atoms): 215 to 1,100 s each on 16 vCPUs (AMD EPYC, Intel Xeon)."]}